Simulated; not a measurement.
{"formula": "LiWF5", "space_group": "C2/c", "property": "band gap", "method": {"name": "HSE06, without phonons or spin–orbit coupling", "program": "dft", "known_error": "In our one test on a magnet of a 4d or 5d metal HSE06's gap was about 2 eV wider than the measured one, and in 44 magnetic insulators of 3d metals it missed by 0.7 eV on average."}, "notes": ["Excitations within a partly filled d shell can absorb light far below this gap.", "Spin–orbit coupling, which is left out, may change this gap.", "An atomic sphere holds only a third to three quarters of a 4d or 5d ion's spin.", "Coordinates of k are in the reciprocal axes of the conventional cell.", "The remaining notes are on the crystal's structure and ground state.", "The gap in r²SCAN+U may be too narrow, but a U on Mo or W can also open a gap in a crystal that is really a metal.", "The magnetic orders were compared without spin–orbit coupling, which is strong on W, and can change which is lowest.", "r²SCAN+U can choose the wrong magnetic order, or give one to a crystal that really has none."], "caution": "The crystal's structure or ground state is in some doubt; see the notes after the results.", "values": {"band_gap_eV": 2.51, "gap_type": "indirect, but nearly direct", "valence_top_at": "zone-boundary point k = (0.5, 0.5, −0.5)", "conduction_bottom_at": "zone-boundary point k = (0.5, 0.5, 0)", "least_direct_gap_eV": 2.54, "least_direct_gap_at": "zone-boundary point k = (0.5, 0.5, −0.5)", "band_gap_with_spin_orbit_eV": null, "sizes_of_the_largest_moments_within_atomic_spheres_μB": {"W": 0.91}}, "structure": {"cell": {"a": 8.384, "b": 6.814, "c": 7.876, "beta": 119.2}, "sites": [["Li", "4e", 0, 0.4469, 0.25], ["W", "4a", 0, 0, 0], ["F", "4e", 0, 0.912, 0.25], ["F", "8f", 0.0325, 0.2719, 0.4499], ["F", "8f", 0.2374, 0.4613, 0.8562]], "relaxed_in": "r²SCAN+U (U = 3 eV on W)", "starting_structure": "a calculated one from the Alexandria database"}, "ground_state": {"method": "r²SCAN+U", "program": "dft", "energy_above_hull_meV_per_atom": 11, "band_gap_eV": 2.7, "band_gap_with_spin_orbit_eV": 2.59, "magnetic_order": "antiferromagnetic"}, "notes_on_the_results": {"notes": ["HSE06 with spin–orbit coupling isn't set up here for magnets. The change that the coupling makes in r²SCAN+U would leave a gap of 2.40 eV, but what it does to this partly filled shell there needn't hold in HSE06.", "The remaining notes are on the crystal's structure and ground state.", "The lowest calculated mixture of competing phases rests on the fitted energy of W, with which that metal's compounds are usually off by 0.1 eV for each of its atoms, and seldom by over 0.3. Alloys and other metal-rich compounds of W are left out in r²SCAN+U, and one of them might lower the mixture."]}, "run_times": {"this_property": ["HSE06 single point with band energies, 2 runs (14 atoms, 36 k-points, spin-polarised): 30 s (bands at 9 k-points) and 77 s (bands at 7 k-points) on 16 vCPUs.", "PBEsol+U single point, 2 runs (14 atoms, 16 k-points, spin-polarised): 9 to 10 s each on 4 vCPUs (Intel Xeon).", "PBEsol+U search for the lowest filling of the orbitals (14 atoms, 16 k-points, spin-polarised, light settings): 30 s on 4 vCPUs (Intel Xeon).", "Together these used 32 vCPU-minutes."]}}